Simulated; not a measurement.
{"formula": "MgHf2O5", "space_group": "Cmcm", "property": "point defect", "of": {"defect": "interstitial O"}, "method": {"name": "r²SCAN supercell at one k-point, searched from several starting structures in PBEsol, relaxed in VASP, given its energies by single points in our DFT code, corrected for its size, and set against HSE06's band edges", "program": "VASP 6.6.1 for the supercells' structures, with our DFT code for their energies, our DFT code for the band edges and the permittivity, and pydefect 0.10.1 for the correction", "known_error": "This sort of defect wasn't checked systematically, but donors' levels deeper than 0.1 eV were 0.4 eV from measured ones on average, and anion vacancies' 0.6 eV; formation energies were 0.5 eV off for Schottky and Frenkel pairs, nearly all in halides, and a like calculation of neutral oxygen vacancies was 0.8 eV off. All those tests but the oxygen vacancies' had VASP's energies for the supercells, and not our DFT code's. The cells weren't relaxed again in our DFT code, which would usually change the energies only slightly. A capture's relaxation and emission peak are more sensitive to that."}, "notes": ["Charges from +2 to −2 were calculated, in a supercell of 80 atoms whose images lie 10.3 Å apart. There, at one mean-value k-point, away from Γ, VASP relaxed 17 defect structures with PBEsol, and then, with r²SCAN, the best at each charge that the defect held. A relaxation stops, often at its first step in the second functional, once it is predicted to gain under 4 meV more in the first or 8 meV in the second, and that gain is counted. One that runs out of steps may have up to 50 meV left. The size correction (after Kumagai and Oba) uses a static permittivity of 11.0 to 13.0 by axis.", "The remaining notes are on the crystal's structure and ground state.", "The gap in r²SCAN is typically 20 to 30% too narrow, by our tests."], "structure": {"cell": {"a": 3.953, "b": 10.297, "c": 10.407}, "sites": [["Mg", "4c", 0, 0.1854, 0.25], ["Hf", "8f", 0, 0.1369, 0.5684], ["O", "4c", 0, 0.7717, 0.25], ["O", "8f", 0, 0.0491, 0.1136], ["O", "8f", 0, 0.3063, 0.0672]], "relaxed_in": "r²SCAN", "starting_structure": "a guess, made by putting other elements into another crystal's structure, and relaxing or resizing it with learned potentials"}, "values": {"host_band_gap_eV": 6.45, "stable_charges": [2, 1, 0, -1, -2], "transition_levels": [{"charges": "+2/+1", "above_valence_band_eV": 0.45, "below_conduction_band_eV": 6.0}, {"charges": "+1/0", "above_valence_band_eV": 0.77, "below_conduction_band_eV": 5.68}, {"charges": "0/-1", "above_valence_band_eV": 3.07, "below_conduction_band_eV": 3.38}, {"charges": "-1/-2", "above_valence_band_eV": 3.59, "below_conduction_band_eV": 2.86}], "formation_energy_with_fermi_level_at_valence_band_top_eV": {"+2": 0.36, "+1": 0.81, "0": 1.58, "-1": 4.65, "-2": 8.24}, "formation_energy_with_fermi_level_in_mid_gap_eV": 1.42, "growth_for_these_energies": {"favours_the_defect": "most", "chemical_potentials_from_elements_at_0_K_eV": {"O": -1.1}, "in_equilibrium_with": ["the phases into which the crystal would decompose, in its place", "O₂ gas at 1000 K and 1 bar"]}, "opposite_growth": {"chemical_potentials_from_elements_at_0_K_eV": {"O": -5.67}, "in_equilibrium_with": ["the phases into which the crystal would decompose, in its place", "solid HfO₂ from the Materials Project", "solid Hf₆O (structure by analogy)"], "adds_to_formation_energy_eV": 4.57}, "unpaired_electrons": {"+2": 0, "+1": 1, "0": 0, "-1": 1, "-2": 0}, "capture_of_a_carrier": {"charge_before": 0, "captures": "electron", "zero_phonon_line_eV": 3.38, "relaxation_energy_eV": null, "mean_phonon_energy_meV": null, "huang_rhys_factor": null, "classical_barrier_to_nonradiative_capture_eV": null, "emission_peak_if_radiative_eV": null, "emission_width_at_300_K_eV": null}}, "ground_state": {"method": "r²SCAN", "program": "our DFT code", "energy_above_hull_meV_per_atom": 42, "magnetic_order": "none"}, "notes_on_the_results": {"notes": ["Aligned by the mean electrostatic potential, HSE06's valence-band top lies 0.73 eV below r²SCAN's, and its conduction-band bottom 0.25 eV above r²SCAN's, whose gap is 5.47 eV with the supercell's settings. These values leave out spin–orbit coupling, which hardly changes the ground state's gap. Unless it is said below, a deep level stays put while those edges move, so its depth changes by that edge's shift.", "The formation energies and levels are from single points in our DFT code with r²SCAN, at the same k-point, on the structures that VASP relaxed: the perfect cell's and the defect's at charges of +2, +1, 0, −1 and −2. The elements' energies are our DFT code's too, as the chemical potentials are. The structures, the spins, the orbitals that decide which states count and the relaxation that follows a capture are VASP's. So are r²SCAN's own gap and band edges above, and the energy by which the perfect crystal traps a carrier, which therefore compares only roughly with the energies here.", "At a charge of −2, it has 2 Hf at 2.08 Å, 1 Mg at 2.09 Å and 3 O at 2.31 to 2.52 Å, and one O atom has moved 1.0 Å away from it. At a charge of −1, with one unpaired electron and 90% of the atoms' spin on two O, it has 1 O at 2.04 Å, 2 Hf at 2.09 to 2.19 Å and 1 Mg at 2.14 Å, and one O atom has moved 1.0 Å away from it. At a charge of 0, it has 1 O at 1.53 Å, and one O atom has moved 0.8 Å away from it. At a charge of +1, with one unpaired electron and 79% of the atoms' spin on two O, it has 1 O at 1.39 Å, and one O atom has moved 0.7 Å away from it. At a charge of +2, it has 2 O at 1.49 Å.", "These energies put the crystal 42 meV per atom above its competing phases of other formulas, so it is taken as level with them, which narrows the chemical potentials' range or fixes them. From its element at 0 K, whatever else that would form, it costs 1.10 eV less.", "At a charge of 0 the defect can capture an electron from the conduction-band bottom, which frees 3.38 eV. The energy that the atoms then give to phonons is uncertain, since before they move the captured carrier may lie partly in a band, so it isn't given, and nor is what follows from it. Any error in HSE06's gap passes into these energies. The electron is taken from its band's edge, though by this method it first traps itself in this crystal, by 0.32 eV, which would lower the zero-phonon line by as much.", "O₂ is taken as no richer than at 1000 K and 1 bar, and all else is at 0 K. With the Fermi level less than 2.33 eV below the conduction-band bottom its energy is below zero, so it would form until it had pushed the Fermi level back.", "The level (+2/+1) lies inside r²SCAN's own valence band, and would leave the gap if it moved with that edge to HSE06's. By this method, the last hole at a charge of +2 and +1 is bound hardly more deeply, if at all, than one that traps itself in the perfect crystal, which gains 0.79 eV with its self-interaction avoided. So it may belong or pass to the host, and those charges may not be stable. Each charge's spin was chosen at a k-point that splits degenerate levels, and in PBEsol unless another came close there, so a higher one may be the true one. Only its likeliest places were calculated, so a lower one may have been missed. Only the nearest neighbours are listed, so longer bonds may be left out. HSE06 often makes so wide a gap too narrow, by a few tenths of an eV or, in the widest, by over 2 eV, so levels may lie further from one edge or both than is given, and one just inside the true gap may be missed. The edges' error also passes into the formation energies of charged states, and of those with a shallow or localised carrier."]}, "run_times": {"this_property": ["Our DFT code, r²SCAN single point, 7 runs: from 11 s (16 atoms, 48 k-points) to 3.6 min (81 atoms, 1 k-point, spin-polarised, charged cell) on 4 vCPUs, summing to 10 min.", "Our DFT code, HSE06 single point with band energies (16 atoms, 24 k-points, bands at 2 k-points): 48 s on 16 vCPUs (AMD EPYC).", "Our DFT code, r²SCAN single point with band energies (16 atoms, 96 k-points, bands at 4 k-points): 11 s on 4 vCPUs (AMD EPYC).", "Our DFT code, r²SCAN DFPT Γ-point phonons, permittivity and Born charges with their ground state (16 atoms, 48 k-points, further k-points of its own for the field's response): 34 s on 16 vCPUs (AMD EPYC).", "pydefect, finite-size charge corrections, 18 runs: 3 to 4 s each on 4 vCPUs (AMD EPYC), summing to 55 s.", "Its runs, timed or not, include those on the perfect crystal, and any on an element, but not those behind its hull of competing phases."]}}